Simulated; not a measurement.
{"formula": "ZrPt2Cu", "space_group": "Pmmn", "property": "orbital make-up of the electronic states", "method": {"name": "r²SCAN, with Löwdin's projections of the states", "program": "our DFT code", "known_error": "In our tests on 61 crystals, our DFT code and VASP agreed within 0.05 eV on a centre and 1 point on a share nine times in ten, but another choice of orbitals often changes a share by 10 to 60% of itself, and typically moves a centre by 0.1 eV, or by 0.3 for an early metal's d and 0.7 for a metal's p."}, "notes": ["Our DFT code projects the states on free atoms' orbitals, made orthogonal by Löwdin's method, and our own script averages over energy, so counts and shares are approximate.", "A shell's centre is the mean energy of the middle 80% of its filled states, over all its element's atoms, and its marks are the means around their 10% and 90% points. Its count includes its share of the bonds, so a formally empty shell has one too.", "Energies are from the Fermi level, and states are counted down to −12 eV, or −17 for Zr 4d. A shell may have gaps between its marks, so its centre is a mean and needn't be a level. Weight in a distant band can pull a mark far out, and the centre too.", "Densities of states are of both spins, and are converged to about 5%, except beside narrow peaks and in dips. Those at the Fermi level are averaged over about 0.1 eV, so beside a steep edge they take in its tail.", "The rest of the states lies in shells that aren't named, such as most elements' outer s, or in no orbital, as between the atoms. Most metals' empty p shells aren't projected on, so their neighbours' counts and shares take in part of that weight.", "These states are calculated without spin–orbit coupling, which would split Pt 5d."], "values": {"filled_shells": {"Zr 4d": {"electrons_per_atom": 3.0, "centre_eV": -3.18, "lower_mark_eV": -5.8, "upper_mark_eV": -0.5}, "Pt 5d": {"electrons_per_atom": 9.0, "centre_eV": -3.61, "lower_mark_eV": -5.5, "upper_mark_eV": -1.6}, "Cu 3d": {"electrons_per_atom": 9.7, "centre_eV": -2.87, "lower_mark_eV": -4.4, "upper_mark_eV": -1.7}}, "states_at_the_fermi_level_per_eV_per_atom": 0.35, "mean_states_per_eV_per_atom_in_ranges_from_the_fermi_level": {"−1.5 to 0 eV": 0.64, "−0.3 to 0 eV": 0.41, "0 to 0.3 eV": 0.31, "0 to 1.5 eV": 0.4}, "shares_at_the_fermi_level_percent": {"Zr 4d": 38, "Pt 5d": 22, "Cu 3d": 7, "the rest": 33}, "states_at_the_fermi_level_per_eV_per_atom_of_its_element": {"Zr 4d": 0.54, "Pt 5d": 0.15, "Cu 3d": 0.095}}, "structure": {"origin_choice": 2, "cell": {"a": 4.59, "b": 5.587, "c": 4.903}, "sites": [["Zr", "2a", 0.25, 0.25, 0.1586], ["Pt", "4e", 0.25, 0.001, 0.677], ["Cu", "2b", 0.25, 0.75, 0.1926]], "relaxed_in": "r²SCAN", "starting_structure": "a calculated one from the Alexandria database"}, "ground_state": {"method": "r²SCAN", "program": "our DFT code", "energy_above_hull_meV_per_atom": 0, "magnetic_order": "none"}, "notes_on_the_results": {"notes": ["Within 1.5 eV of the Fermi level the density of states, per eV and atom and averaged over about 0.1 eV, is highest (1.54) at −1.35 eV. Within 1.5 eV of the Fermi level it is lowest (0.28) at +0.35 eV."]}, "run_times": {"this_property": ["Our DFT code, r²SCAN single point with density of states (8 atoms, 392 k-points, 2,352-point k-mesh for the density of states): 28 s on 16 vCPUs (AMD EPYC)."]}}